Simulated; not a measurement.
{"series": "Core levels after adsorption of the radicals CH3, NH2, OH and F on bare Cu(111)", "what_changes": "the element", "about": "These values are gathered from the members' own records, and the series may have further members that aren't given here. A pair of members is compared in the methods that have both. The methods disagree on it if two put it in opposite orders, each by more than any stated margin, and it's otherwise too close to tell if one is within that margin. Signs are counted likewise. A percentage is null where the mean size is within the margin. Agreement between methods doesn't show that they're right.", "quantities": [{"quantity": "shift from the substrate's own line, of a surface atom that the species has changed, in eV", "methods_and_checks": ["Plane-wave PAW DFT in VASP 6.6.1, as the difference of total energies with and without a core hole, corrected on a surface for the hole's periodic images. Each functional takes the same structure, which r²SCAN+rVV10 in our DFT code relaxed, mostly from a learned potential's proposal. Each element's binding energies are tied to one measured line, so the functionals' agreement on their size shows little, and it's their changes between members that test them. The runs have a frozen core, and on our test molecules r²SCAN's 2p shifts of Al, Si, P and S were on average 6 to 7% larger than all-electron PySCF's, by up to 0.6 eV, and some metals' were off by as large a share or more. A small shift whose initial- and final-state parts nearly cancel can be off by a larger one. A member with unlike atoms of an element gives the sort that its note names. Unless the quantity names an element, that atom can be of another element from one member to the next, as the one that binds comes first. Outside metals each face has its own zero, its vacuum level, so a change of binding energy between faces includes that of their potentials, and spectra wouldn't show it as it stands. Members can differ in their site and coverage, and their own records have the known errors."], "members": [{"member": "CH3", "note": "2p3/2 of surface Cu bonded to 9 Cu, and to C of the species", "r²SCAN": -0.16, "RPBE": -0.16, "PBEsol": -0.15}, {"member": "NH2", "note": "2p3/2 of surface Cu bonded to 9 Cu, and to N of the species", "r²SCAN": -0.31, "RPBE": -0.29, "PBEsol": -0.27}, {"member": "OH", "note": "2p3/2 of surface Cu bonded to 9 Cu, and to O of the species", "r²SCAN": -0.42, "RPBE": -0.42, "PBEsol": -0.41}, {"member": "F", "note": "2p3/2 of surface Cu bonded to 9 Cu, and to F of the species; its sort is unchecked against measurements", "r²SCAN": -0.46, "RPBE": -0.47, "PBEsol": -0.47}], "agreement": {"margin": 0.1, "all methods": {"on_each_member's_sign": {"agree": 4, "disagree": 0}, "on_each_pair's_order": {"agree": 5, "disagree": 0, "too_close_to_tell": 1}}, "RPBE against r²SCAN": {"on_each_member's_sign": {"agree": 4, "disagree": 0}, "on_each_pair's_order": {"agree": 5, "disagree": 0, "too_close_to_tell": 1}, "mean_difference": 0.0025, "mean_absolute_difference_as_percent_of_the_mean_size": 2.2, "mean_absolute_difference_in_changes_between_members_as_percent_of_their_mean_size": 8.9}, "PBEsol against r²SCAN": {"on_each_member's_sign": {"agree": 4, "disagree": 0}, "on_each_pair's_order": {"agree": 5, "disagree": 0, "too_close_to_tell": 1}, "mean_difference": 0.0125, "mean_absolute_difference_as_percent_of_the_mean_size": 5.2, "mean_absolute_difference_in_changes_between_members_as_percent_of_their_mean_size": 14.9}}}]}